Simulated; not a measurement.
{"material": "amorphous Zr₀.₈Ga₀.₂O₁.₉ on monolayer MoS₂", "family": "amorphous insulators on monolayer channels", "design": {"channel": "MoS2", "host": "Zr", "guest": "Ga", "share": 0.2, "nitrogen": 0}, "what": "one periodic stack of amorphous Zr₀.₈Ga₀.₂O₁.₉ and monolayer MoS₂, with two interfaces", "formula": "Ga8Mo12Zr32H8O80S24", "method": "A stack is periodic, with one perfect trigonal prismatic sheet of 12 formula units between the two faces of a film of the insulator. The film was melted and quenched alone by the learned potential PET-MAD, with every mass set to 25 u, and four hydrogens on each face, which extra anions balance (two H₂O in an oxide). Restraints kept it within 21 Å, the anions apart, and each hydrogen on an anion near its face. That potential, with D3's dispersion, laid the sheet on the film and set the stack's height. Then r²SCAN+rVV10 relaxed its atoms for up to about eight steps at Γ, and r²SCAN at one other k-point lined up the sheet and the film's middle by the potentials at their atoms. The insulator's edges are medians over 6 cells of the glass alone, which PET-MAD quenched and r²SCAN relaxed. They are from PBE0 with 1/ε∞ of exact exchange, in one snapshot of PET-MAD's zero-point and 300 K vibrations. The sheet is cut from the 2H crystal, as r²SCAN+rVV10 relaxes that. Its edges are the free sheet's in HSE06, each moved as spin–orbit coupling moves r²SCAN's. The code is our DFT code, but for the crystal, the spin–orbit shifts and the glass's ε∞, which are VASP's.", "check_against_measurements": {"summary": "This method failed its check, against 20 barriers for holes by photoemission on MoS₂ and WS₂ of one or more layers. A change of insulator was 1.31 eV off (root mean square), where 0.5 was allowed and predicting no change gives 1.28. The values were 1.0 eV off, and the worst, one each of TiO₂ and ZnO, 2.5 eV. Three changes of channel on silica were 0.95 eV off, against 0.57. Six conduction edges by internal photoemission were from 0.4 eV too low to 1.4 eV too high. These figures are from before hydrogen was tethered to the anions in the melt. The channel's gap, which the barrier for electrons subtracts, is unchecked, as are the density, the permittivity and the bonds.", "properties": {}}, "caveats": ["The barriers rest on the dipoles of the film's faces, which the potential and the assumed amount of hydrogen set, and the standard errors leave that out. The potential feels no long-range field, and nothing keeps a film unpolarised. So a stack's barriers are for the film's middle, between faces whose own can differ by 2 eV. An insulator that is grown on a sheet may meet it quite differently, and its screening of the sheet's gap isn't included.", "A stack has a gap if r²SCAN gives it over 0.3 eV at its one k-point. The others are averaged in, and the mean is unsound if they are the majority.", "By our own rule, a cell is partly crystallised if its cations' strongest Bragg peak is over half a perfect crystal's. Glassy ones have 0.15 to 0.4 of it, and some lie between.", "The hybrid's gaps of these glasses can miss those of real films by about 2 eV either way. Silica's is 9.9 eV against a measured 8.9 (Afanas'ev and Stesmans, 2000).", "The quick quench leaves defects in some films, such as molecules of water, or silicon with under four anions."], "against_photoemission": "This very pair wasn't compared. In the check's ZrO₂ on monolayer MoS₂, the barrier for holes is 1.51 eV below one group's measured value. In the check's ZrO₂ on multilayer MoS₂, the barrier for holes is 0.23 eV above one group's measured value. Those two groups' measurements conflict by about 1.7 eV, once the calculated change with thickness is allowed for. This design may miss by another amount.", "this_stack": {"electron_barrier_ev": 1.825, "hole_barrier_ev": 1.62, "r2scan_gap_at_one_k_point_ev": 2.106}, "mean_of_all_stacks": {"electron_barrier_ev": 1.73, "hole_barrier_ev": 1.715, "percent_with_a_gap": 100.0}, "partly_crystallised": false, "strongest_bragg_peak_of_the_cations": 0.304, "closest_pair_across_without_hydrogen": {"atoms": "S–O", "angstrom": 2.89}, "hydrogens_on_no_anion": 0, "oxygens_with_two_or_more_hydrogens": 1, "quench_ps": 14.1, "structure_from_learned_potential": {"lattice_angstrom": [[11.0, 0.0, 0.0], [-5.5, 9.526, 0.0], [0.0, 0.0, 24.02]], "sites_fractional": [["Mo", 0.1545, 0.652, 0.0701], ["S", 0.8213, 0.3183, 0.0045], ["S", 0.82, 0.3199, 0.1339], ["Mo", 0.3199, 0.9847, 0.0698], ["S", 0.9892, 0.6543, 0.0049], ["S", 0.9863, 0.6516, 0.1344], ["Mo", 0.1532, 0.1525, 0.0708], ["S", 0.8213, 0.82, 0.0057], ["S", 0.8204, 0.8194, 0.1342], ["Mo", 0.3208, 0.4851, 0.0699], ["S", 0.9865, 0.1524, 0.0057], ["S", 0.9835, 0.1519, 0.1348], ["Mo", 0.4871, 0.818, 0.0702], ["S", 0.1541, 0.4854, 0.0054], ["S", 0.1543, 0.4854, 0.1346], ["Mo", 0.4858, 0.3174, 0.0682], ["S", 0.1527, 0.9867, 0.0059], ["S", 0.1543, 0.9861, 0.1352], ["Mo", 0.6528, 0.651, 0.0692], ["S", 0.3183, 0.3181, 0.0048], ["S", 0.3227, 0.3197, 0.1344], ["Mo", 0.8186, 0.9857, 0.0699], ["S", 0.4863, 0.652, 0.0049], ["S", 0.4872, 0.6513, 0.1347], ["Mo", 0.6535, 0.1511, 0.0693], ["S", 0.3212, 0.8178, 0.0055], ["S", 0.3206, 0.8189, 0.135], ["Mo", 0.8209, 0.4854, 0.0685], ["S", 0.4862, 0.1504, 0.0044], ["S", 0.487, 0.1527, 0.1337], ["Mo", 0.988, 0.8196, 0.0702], ["S", 0.6537, 0.4854, 0.0037], ["S", 0.6523, 0.4812, 0.1319], ["Mo", 0.9868, 0.3192, 0.07], ["S", 0.6527, 0.9839, 0.005], ["S", 0.6526, 0.9851, 0.1347], ["O", 0.2724, 0.204, 0.4045], ["Zr", 0.3055, 0.9141, 0.8223], ["Ga", 0.031, 0.4046, 0.3805], ["O", 0.8986, 0.7579, 0.5984], ["O", 0.258, 0.9361, 0.8997], ["O", 0.4381, 0.7895, 0.6648], ["O", 0.6307, 0.034, 0.6341], ["O", 0.8085, 0.0284, 0.4909], ["O", 0.8545, 0.9886, 0.6199], ["O", 0.1092, 0.7955, 0.6704], ["Zr", 0.6315, 0.9814, 0.4391], ["O", 0.3708, 0.1548, 0.6734], ["Zr", 0.7219, 0.361, 0.4477], ["O", 0.6844, 0.6094, 0.2371], ["O", 0.0297, 0.0855, 0.3415], ["Zr", 0.6539, 0.8648, 0.6492], ["Zr", 0.8759, 0.8969, 0.5475], ["O", 0.352, 0.3888, 0.488], ["O", 0.2223, 0.0263, 0.7741], ["Zr", 0.623, 0.5462, 0.7402], ["Zr", 0.3506, 0.5709, 0.6468], ["Zr", 0.2618, 0.2072, 0.737], ["O", 0.5021, 0.227, 0.4617], ["O", 0.8353, 0.6442, 0.3249], ["Zr", 0.9347, 0.1359, 0.2786], ["O", 0.0289, 0.0065, 0.4791], ["O", 0.6521, 0.7753, 0.5728], ["Zr", 0.6163, 0.8255, 0.3274], ["O", 0.8433, 0.68, 0.7405], ["Zr", 0.6258, 0.4676, 0.3089], ["Zr", 0.0239, 0.8774, 0.7454], ["Ga", 0.9149, 0.5875, 0.785], ["O", 0.7596, 0.0599, 0.3607], ["O", 0.9986, 0.8196, 0.3977], ["O", 0.2542, 0.8455, 0.3901], ["O", 0.7443, 0.1425, 0.2616], ["Zr", 0.4047, 0.4431, 0.4067], ["Zr", 0.4802, 0.1025, 0.5277], ["O", 0.6036, 0.2265, 0.5949], ["Zr", 0.2248, 0.1769, 0.5058], ["O", 0.5946, 0.6385, 0.3446], ["O", 0.5501, 0.0873, 0.3853], ["Zr", 0.4969, 0.3303, 0.6221], ["Zr", 0.5333, 0.5861, 0.5325], ["O", 0.3065, 0.5722, 0.7385], ["Zr", 0.1109, 0.4072, 0.7318], ["O", 0.8047, 0.1753, 0.809], ["Zr", 0.0943, 0.7891, 0.3233], ["Zr", 0.2282, 0.1801, 0.3098], ["O", 0.1773, 0.6923, 0.2799], ["O", 0.7599, 0.8641, 0.405], ["O", 0.6279, 0.454, 0.3965], ["O", 0.4878, 0.1073, 0.8318], ["O", 0.8661, 0.5818, 0.4546], ["O", 0.1193, 0.1833, 0.2452], ["O", 0.7398, 0.442, 0.8026], ["O", 0.6358, 0.472, 0.5489], ["Ga", 0.0357, 0.6029, 0.667], ["Ga", 0.2923, 0.6848, 0.4027], ["O", 0.4082, 0.9225, 0.7431], ["O", 0.2369, 0.6863, 0.477], ["Zr", 0.3581, 0.064, 0.4021], ["Ga", 0.8444, 0.7698, 0.2657], ["O", 0.3759, 0.6448, 0.5655], ["Zr", 0.4487, 0.0048, 0.6695], ["O", 0.4246, 0.4606, 0.6031], ["Zr", 0.8844, 0.0807, 0.7637], ["O", 0.4889, 0.9246, 0.5022], ["O", 0.9266, 0.9416, 0.7978], ["Ga", 0.7014, 0.1942, 0.3333], ["Zr", 0.9419, 0.0495, 0.4164], ["Zr", 0.6598, 0.2295, 0.7947], ["O", 0.5791, 0.6704, 0.7986], ["O", 0.8775, 0.4126, 0.5125], ["O", 0.109, 0.2549, 0.7778], ["O", 0.632, 0.1877, 0.7129], ["O", 0.7835, 0.7348, 0.8692], ["O", 0.4079, 0.3681, 0.3184], ["O", 0.0493, 0.0526, 0.6997], ["O", 0.0788, 0.7559, 0.7997], ["O", 0.7899, 0.7241, 0.4993], ["O", 0.383, 0.7815, 0.8293], ["O", 0.0069, 0.2635, 0.4344], ["Zr", 0.8511, 0.5861, 0.551], ["Zr", 0.7628, 0.6785, 0.4116], ["O", 0.2607, 0.0211, 0.3214], ["O", 0.4703, 0.7931, 0.2749], ["O", 0.8938, 0.2369, 0.5952], ["O", 0.6361, 0.301, 0.2974], ["O", 0.1453, 0.5234, 0.6506], ["O", 0.272, 0.9952, 0.479], ["Ga", 0.3374, 0.777, 0.5396], ["O", 0.2125, 0.3316, 0.6746], ["O", 0.3274, 0.917, 0.5877], ["O", 0.9263, 0.2283, 0.6959], ["O", 0.559, 0.6522, 0.6879], ["O", 0.0912, 0.2365, 0.5457], ["Zr", 0.0368, 0.1714, 0.6283], ["O", 0.823, 0.3362, 0.3852], ["O", 0.6438, 0.4373, 0.6769], ["O", 0.487, 0.8089, 0.3957], ["Zr", 0.9102, 0.2486, 0.5124], ["O", 0.6922, 0.9248, 0.7326], ["O", 0.072, 0.7385, 0.5382], ["O", 0.0298, 0.8497, 0.2577], ["O", 0.3671, 0.1905, 0.5595], ["Ga", 0.1214, 0.87, 0.5983], ["O", 0.8815, 0.4885, 0.6228], ["O", 0.2667, 0.5051, 0.3874], ["O", 0.7933, 0.9042, 0.2751], ["O", 0.0832, 0.5948, 0.3881], ["O", 0.6919, 0.1727, 0.4857], ["O", 0.0111, 0.3211, 0.3131], ["O", 0.985, 0.5029, 0.7365], ["O", 0.5522, 0.6158, 0.4501], ["O", 0.0982, 0.0235, 0.5821], ["Zr", 0.7719, 0.2714, 0.6472], ["Zr", 0.0882, 0.7428, 0.4533], ["Zr", 0.4696, 0.7638, 0.7618], ["O", 0.4399, 0.3694, 0.7589], ["H", 0.1503, 0.5945, 0.2803], ["H", 0.6235, 0.6252, 0.2128], ["H", 0.3719, 0.7656, 0.2702], ["H", 0.7244, 0.1904, 0.2325], ["H", 0.8003, 0.7576, 0.9082], ["H", 0.6359, 0.6969, 0.833], ["H", 0.3245, 0.0195, 0.9191], ["H", 0.8468, 0.8215, 0.8487]]}, "structure_after_r2scan": {"lattice_angstrom": [[11.0, 0.0, 0.0], [-5.5, 9.526, 0.0], [0.0, 0.0, 24.02]], "sites_fractional": [["Mo", 0.109, 0.6313, 0.0707], ["S", 0.7762, 0.2979, 0.0051], ["S", 0.7745, 0.2984, 0.135], ["Mo", 0.2747, 0.9637, 0.07], ["S", 0.9433, 0.6321, 0.0051], ["S", 0.9414, 0.6312, 0.1354], ["Mo", 0.1084, 0.1312, 0.0707], ["S", 0.7759, 0.7989, 0.0051], ["S", 0.7758, 0.7996, 0.1341], ["Mo", 0.2756, 0.4644, 0.0701], ["S", 0.9421, 0.1321, 0.0056], ["S", 0.9406, 0.1309, 0.1361], ["Mo", 0.4418, 0.7977, 0.0705], ["S", 0.1085, 0.4648, 0.0056], ["S", 0.1096, 0.4647, 0.1357], ["Mo", 0.441, 0.2969, 0.0685], ["S", 0.1083, 0.9652, 0.0053], ["S", 0.1096, 0.9652, 0.1354], ["Mo", 0.6083, 0.6307, 0.0696], ["S", 0.2732, 0.2971, 0.0045], ["S", 0.2775, 0.2984, 0.1345], ["Mo", 0.7746, 0.9655, 0.0701], ["S", 0.4416, 0.6313, 0.005], ["S", 0.4425, 0.6307, 0.1354], ["Mo", 0.6086, 0.1308, 0.0699], ["S", 0.275, 0.7966, 0.0055], ["S", 0.2755, 0.7983, 0.1357], ["Mo", 0.7754, 0.4648, 0.0697], ["S", 0.4419, 0.1297, 0.0048], ["S", 0.4416, 0.1315, 0.1347], ["Mo", 0.9431, 0.7988, 0.0702], ["S", 0.6091, 0.4649, 0.004], ["S", 0.6056, 0.4606, 0.1332], ["Mo", 0.9421, 0.2984, 0.0707], ["S", 0.6077, 0.9639, 0.0049], ["S", 0.608, 0.9647, 0.1354], ["O", 0.2927, 0.2151, 0.4029], ["Zr", 0.3163, 0.9243, 0.8227], ["Ga", 0.0277, 0.4057, 0.3784], ["O", 0.9156, 0.7666, 0.5978], ["O", 0.2618, 0.9464, 0.8992], ["O", 0.4467, 0.797, 0.6663], ["O", 0.6363, 0.039, 0.6308], ["O", 0.8211, 0.0349, 0.4907], ["O", 0.8649, 0.9933, 0.6205], ["O", 0.1212, 0.8048, 0.6718], ["Zr", 0.6406, 0.9862, 0.4419], ["O", 0.3827, 0.1653, 0.6741], ["Zr", 0.7298, 0.3625, 0.4481], ["O", 0.7078, 0.6127, 0.2364], ["O", 0.0454, 0.096, 0.3413], ["Zr", 0.6624, 0.8704, 0.6453], ["Zr", 0.8927, 0.9078, 0.5455], ["O", 0.3623, 0.3995, 0.4875], ["O", 0.2328, 0.0376, 0.7746], ["Zr", 0.636, 0.5558, 0.7397], ["Zr", 0.3572, 0.5766, 0.6493], ["Zr", 0.2721, 0.2185, 0.7379], ["O", 0.5111, 0.2317, 0.4634], ["O", 0.85, 0.6459, 0.3259], ["Zr", 0.9487, 0.1396, 0.2768], ["O", 0.0473, 0.0249, 0.476], ["O", 0.668, 0.7797, 0.5677], ["Zr", 0.6326, 0.828, 0.3297], ["O", 0.8567, 0.6895, 0.7393], ["Zr", 0.6414, 0.4682, 0.3075], ["Zr", 0.0372, 0.8875, 0.7446], ["Ga", 0.9238, 0.6007, 0.7883], ["O", 0.7703, 0.0627, 0.363], ["O", 0.0187, 0.8216, 0.3961], ["O", 0.271, 0.8482, 0.3903], ["O", 0.7531, 0.1376, 0.2618], ["Zr", 0.4287, 0.4523, 0.4052], ["Zr", 0.492, 0.1082, 0.5297], ["O", 0.6168, 0.239, 0.5946], ["Zr", 0.2373, 0.1869, 0.5056], ["O", 0.6099, 0.6399, 0.345], ["O", 0.5611, 0.0919, 0.3868], ["Zr", 0.5067, 0.3378, 0.6223], ["Zr", 0.5252, 0.5849, 0.5334], ["O", 0.3171, 0.5802, 0.74], ["Zr", 0.1185, 0.4166, 0.7337], ["O", 0.8128, 0.1814, 0.8087], ["Zr", 0.1144, 0.7922, 0.3235], ["Zr", 0.2441, 0.1858, 0.3094], ["O", 0.1925, 0.6928, 0.2782], ["O", 0.7795, 0.8669, 0.4038], ["O", 0.6416, 0.4536, 0.3945], ["O", 0.4984, 0.1181, 0.8313], ["O", 0.8803, 0.5785, 0.4532], ["O", 0.1317, 0.1851, 0.2442], ["O", 0.7471, 0.4503, 0.8013], ["O", 0.6488, 0.4907, 0.5499], ["Ga", 0.0421, 0.611, 0.6697], ["Ga", 0.3077, 0.689, 0.402], ["O", 0.4147, 0.9311, 0.743], ["O", 0.2497, 0.6882, 0.4757], ["Zr", 0.3689, 0.0681, 0.4033], ["Ga", 0.8613, 0.7737, 0.2684], ["O", 0.3825, 0.6543, 0.5681], ["Zr", 0.4578, 0.0127, 0.6695], ["O", 0.4289, 0.4645, 0.6048], ["Zr", 0.8921, 0.0869, 0.763], ["O", 0.4944, 0.9277, 0.5034], ["O", 0.9329, 0.9465, 0.7964], ["Ga", 0.7095, 0.1919, 0.3331], ["Zr", 0.9521, 0.0597, 0.4148], ["Zr", 0.6704, 0.2389, 0.7941], ["O", 0.5919, 0.684, 0.7975], ["O", 0.8822, 0.4143, 0.5154], ["O", 0.1175, 0.2621, 0.7782], ["O", 0.6431, 0.1946, 0.7122], ["O", 0.82, 0.7169, 0.8617], ["O", 0.4258, 0.3728, 0.3159], ["O", 0.0614, 0.0615, 0.6991], ["O", 0.0916, 0.7678, 0.8], ["O", 0.8461, 0.7487, 0.4952], ["O", 0.398, 0.7955, 0.8293], ["O", 0.0161, 0.2737, 0.4334], ["Zr", 0.862, 0.5928, 0.551], ["Zr", 0.7839, 0.6825, 0.4109], ["O", 0.2749, 0.0262, 0.3224], ["O", 0.486, 0.7956, 0.2772], ["O", 0.9042, 0.2411, 0.5953], ["O", 0.6491, 0.3001, 0.2955], ["O", 0.1527, 0.5316, 0.6532], ["O", 0.2802, 0.9974, 0.4791], ["Ga", 0.3356, 0.7812, 0.5406], ["O", 0.2202, 0.3404, 0.6758], ["O", 0.3389, 0.9283, 0.5891], ["O", 0.9366, 0.2383, 0.6962], ["O", 0.5702, 0.6618, 0.6868], ["O", 0.1036, 0.2457, 0.5461], ["Zr", 0.0467, 0.1785, 0.6289], ["O", 0.8285, 0.3378, 0.3842], ["O", 0.6532, 0.4469, 0.6771], ["O", 0.5049, 0.8133, 0.3981], ["Zr", 0.9226, 0.2562, 0.5129], ["O", 0.7021, 0.935, 0.7292], ["O", 0.0955, 0.739, 0.5409], ["O", 0.0461, 0.8543, 0.2592], ["O", 0.3792, 0.1986, 0.5596], ["Ga", 0.1297, 0.8752, 0.5988], ["O", 0.8909, 0.4951, 0.6246], ["O", 0.3008, 0.521, 0.3855], ["O", 0.8092, 0.9074, 0.2769], ["O", 0.0977, 0.5977, 0.3865], ["O", 0.7018, 0.1765, 0.4874], ["O", 0.0195, 0.3248, 0.3114], ["O", 0.9953, 0.5136, 0.74], ["O", 0.5825, 0.6177, 0.453], ["O", 0.1095, 0.0306, 0.5806], ["Zr", 0.7832, 0.2782, 0.6467], ["Zr", 0.1013, 0.7466, 0.4543], ["Zr", 0.4802, 0.7759, 0.7604], ["O", 0.4513, 0.3804, 0.7589], ["H", 0.171, 0.5965, 0.2798], ["H", 0.6461, 0.629, 0.213], ["H", 0.3884, 0.7682, 0.2703], ["H", 0.7316, 0.1858, 0.2332], ["H", 0.8413, 0.7314, 0.9009], ["H", 0.6353, 0.6993, 0.8338], ["H", 0.3192, 0.0314, 0.9196], ["H", 0.866, 0.8113, 0.8447]]}, "definitions": "The barrier for holes is the channel's valence edge less the insulator's, and that for electrons is the insulator's conduction edge less the channel's. By our own rule, the glass's valence edge passes over one filled level for every 20 anions, which in oxides usually puts it 0.2 to 0.7 eV under the highest, and with nitrogen can put it further. Its conduction edge passes over up to as many empty levels that are spread over fewer than ten atoms.", "run_times": ["r²SCAN and HSE06 on the channel in our DFT code, 2 runs (3 to 12 atoms): 8 to 30 s each on 16 vCPUs (AMD EPYC, Intel Xeon).", "melt, quench and vibrations of the glass with PET-MAD, 6 runs (116 atoms): 1,118 to 2,377 s each on 4 vCPUs (AMD EPYC, Intel Xeon).", "r²SCAN relaxation of the glass in our DFT code, 6 runs (116 atoms): 289 to 874 s each on 16 vCPUs (AMD EPYC, Intel Xeon).", "levels of the glass in our DFT code, once with HSE06 and twice with dielectric-dependent PBE0, 6 runs (116 atoms): 383 to 644 s each on 16 vCPUs (AMD EPYC, Intel Xeon).", "melt and quench of the film with PET-MAD, 16 runs (128 atoms): 2,256 to 2,701 s each on 4 vCPUs (AMD EPYC).", "relaxation of the sheet on the film with PET-MAD and D3, 16 runs (164 atoms): 298 to 764 s each on 4 vCPUs (AMD EPYC).", "r²SCAN+rVV10 relaxation of the stack in our DFT code, 16 runs (164 atoms): 52 to 127 s each on 16 vCPUs (AMD EPYC)."]}